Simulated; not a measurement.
{"material": "amorphous SiO₂/largely crystalline HfO₂ with an oxide layer of 50% Ca and 50% Zr", "family": "dipole layers between amorphous silica and largely crystalline hafnia", "design": {"dopant": "Zr", "codopant": "Ca", "share": 50}, "added_cations_1e14_per_cm2": {"Ca": 3.63, "Zr": 3.63}, "method": "Learned potentials made this structure. NEP89 quenched the two films, and PET-MAD relaxed them, and then, with every mass set to 25 u, melted the middle of the stack at 5000 K, held it at 3200 K for 4.5 ps, cooled it to 1400 K in 9 ps and then to 100 K, and relaxed it. r²SCAN at 500 eV (PAW, Γ point, dipole correction) then relaxed it for up to 12 steps, towards 0.12 eV/Å. Atoms tagged 0 stayed where the potentials put them, and those tagged 2 moved as one body. The undoped stacks' and crystalline oxides' values were calculated beforehand in the DFT code, with the same PAW files. A threshold shift is the vacuum step of a blank, which is the same stack with a layer of HfO₂, less this stack's.", "check_against_measurements": "This method missed its check: for six elements, differences between mean shifts were 0.32 V off, where 0.25 was allowed and predicting no change gives 0.44. That supports a large change's direction, and not its size. The other quantities are unchecked. No measured shift was compared for Ca. No measured shift was compared for Zr.", "limits": "There is no silicon channel, gate metal or fixed charge, and the layer was put at the interface by hand. The potentials have no explicit long-range electrostatics. PET-MAD's energies favour large dipoles more than r²SCAN's do, so it probably exaggerates differences between layers. The slab's free faces can set its gap. The melt's height is fixed by an assumed volume for each oxide, which the added thickness mostly repeats.", "note": "This is one small glass. Its step scatters from glass to glass by 0.6 to 1.2 V, depending on the layer, so only the mean of many is a prediction. A state's shares are as the DFT code divides it among the atoms, and another division would give other shares.", "zero_of_the_shifts": "The blank only adds HfO₂ to HfO₂, which should shift nothing, yet its vacuum step lies 0.26 ± 0.05 V from that of the stack with no layer, for an unknown cause. So the zero of these shifts is unsure by about that much, and those from the blank were mostly more negative than the measured ones.", "threshold_shift_of_all_cells_V": {"mean": -0.482, "standard_error": 0.075, "cells": 127, "mean_from_the_stack_with_no_layer": -0.213}, "r2SCAN": {"vacuum_step_hafnia_less_silica_eV": -0.741, "slab_gap_eV": 4.439, "highest_filled_state_shares": {"Si": 0.02, "O": 0.95, "Hf": 0.01, "Zr": 0.02, "Ca": 0.01}, "lowest_empty_state_shares": {"Si": 0.0, "O": 0.4, "Hf": 0.55, "Zr": 0.05, "Ca": 0.0}, "threshold_shift_V": -1.172, "largest_force_left_eV_per_angstrom": 0.104, "dopants": {"Ca": {"effective_coordination_number": 5.65, "oxygen_bond_angstrom": 2.421, "share_of_its_oxygens_on_Si": 0.57, "share_of_its_oxygens_on_Hf": 0.48}, "Zr": {"effective_coordination_number": 4.78, "oxygen_bond_angstrom": 2.056, "share_of_its_oxygens_on_Si": 0.47, "share_of_its_oxygens_on_Hf": 0.35}}, "Si_O_Si_bridges": 40, "oxygens_on_one_Si": 16, "O_O_bonds": 0}, "structure_from_the_learned_potentials": {"cell_angstrom": [10.5, 10.5, 29.0], "elements": "Si Si O O O O Si Si O Si Si Si O O Si O O O O O Si Si Si O Si Si O O Si Si O Si O O O O O Si Si O O O O O O O O O O O Si O Si O O O Si O O O Si O O O O O O O O Si Si O O O O O O O O Hf Hf O Hf Hf O O Hf O O Hf Hf O O O Hf O O O O O O O Hf O O Hf Hf Hf Hf O O Hf Hf O O O Hf Hf O O O O O O Hf O O Hf Hf O O O O Hf O O Hf O O O Hf O Hf O O Zr O O O Ca Zr Ca Zr Zr O O O O O O O Ca Ca O", "tags": "01010001011101111101010101100000111011110001101110110101101000011001101012222211222222211221121212121111111222211221222111212212121221111122111111111111111111111111", "positions_angstrom": [[0.085, 1.847, 6.47], [1.512, 8.707, 9.586], [5.733, 1.923, 9.132], [1.414, 4.683, 10.906], [9.48, 2.924, 5.838], [9.494, 8.159, 6.41], [8.336, 3.964, 6.465], [9.384, 9.404, 14.632], [6.788, 7.422, 6.18], [2.569, 3.562, 11.219], [6.793, 1.242, 10.1], [8.96, 1.856, 15.207], [6.843, 3.628, 5.891], [4.027, 0.977, 11.675], [2.476, 0.586, 11.343], [6.911, 6.297, 10.54], [8.56, 8.291, 10.813], [1.749, 10.221, 12.53], [8.656, 5.58, 6.361], [10.284, 8.654, 13.499], [0.212, 9.227, 6.761], [10.314, 4.879, 11.022], [4.4, 2.756, 8.737], [9.772, 5.078, 12.517], [8.275, 7.118, 6.842], [8.314, 6.93, 9.998], [2.344, 10.1, 10.028], [4.267, 8.167, 5.398], [3.259, 9.254, 6.149], [3.869, 7.798, 8.517], [1.657, 8.867, 6.037], [5.261, 3.991, 6.152], [6.515, 1.85, 11.609], [5.261, 2.614, 13.795], [10.177, 5.772, 15.707], [4.216, 2.88, 5.527], [8.929, 3.0, 14.076], [7.485, 9.336, 11.443], [5.622, 7.151, 11.107], [3.576, 3.394, 9.942], [1.594, 2.156, 5.921], [10.28, 0.24, 6.274], [2.362, 7.375, 8.945], [4.786, 7.819, 9.862], [9.93, 2.293, 16.382], [8.092, 7.309, 8.462], [8.34, 1.612, 9.673], [1.758, 2.066, 11.276], [9.635, 5.995, 10.067], [3.715, 9.208, 7.719], [5.268, 1.475, 12.655], [0.89, 8.245, 11.022], [5.203, 6.975, 6.077], [5.432, 0.163, 13.615], [8.313, 3.641, 8.046], [8.26, 10.339, 12.386], [1.167, 8.645, 12.602], [0.012, 2.103, 8.071], [2.177, 7.722, 13.406], [4.516, 6.73, 7.517], [3.172, 1.799, 6.198], [5.078, 5.465, 5.452], [3.427, 1.845, 7.809], [1.962, 2.361, 15.38], [9.771, 3.445, 10.347], [3.462, 0.288, 5.641], [4.916, 3.97, 7.764], [6.227, 8.412, 11.999], [6.757, 10.147, 10.185], [9.313, 2.744, 8.94], [3.069, 3.334, 16.005], [0.502, 9.185, 8.379], [8.534, 0.608, 18.138], [4.415, 4.122, 21.789], [1.938, 2.367, 23.547], [4.747, 5.872, 23.6], [9.997, 2.365, 23.601], [1.939, 5.87, 23.547], [5.208, 9.492, 15.99], [9.263, 5.875, 17.523], [3.304, 9.369, 22.074], [7.187, 9.371, 23.545], [5.892, 7.618, 23.175], [0.641, 4.114, 23.176], [4.415, 0.62, 21.79], [1.887, 7.62, 21.588], [0.64, 7.616, 23.175], [8.197, 7.791, 17.754], [8.204, 4.059, 17.917], [0.643, 0.615, 23.176], [8.555, 9.368, 22.073], [3.121, 0.576, 17.924], [2.765, 3.678, 17.637], [9.667, 0.616, 21.788], [4.477, 2.298, 18.367], [7.138, 7.616, 21.588], [2.392, 9.676, 15.401], [1.938, 9.367, 23.547], [0.54, 9.358, 19.745], [7.189, 5.871, 23.548], [8.304, 5.938, 19.8], [3.097, 9.354, 19.897], [6.84, 4.213, 19.471], [5.845, 2.282, 19.835], [5.438, 3.998, 18.021], [1.801, 7.728, 19.404], [1.731, 3.98, 19.441], [3.304, 5.871, 22.074], [5.89, 0.618, 23.176], [4.746, 9.368, 23.6], [7.185, 2.367, 23.545], [4.432, 9.374, 17.97], [9.623, 9.307, 18.27], [9.998, 5.866, 23.598], [1.887, 4.118, 21.59], [0.229, 7.341, 18.157], [8.554, 2.365, 22.075], [8.555, 5.866, 22.073], [4.744, 2.372, 23.602], [8.316, 9.293, 19.934], [3.083, 2.366, 19.927], [0.122, 4.482, 18.431], [9.665, 4.114, 21.79], [8.304, 2.407, 19.979], [3.305, 2.371, 22.073], [7.137, 0.618, 21.589], [0.556, 0.379, 17.819], [5.89, 4.12, 23.177], [9.523, 2.532, 18.361], [7.135, 4.12, 21.591], [5.734, 5.926, 19.713], [1.887, 0.621, 21.589], [9.666, 7.617, 21.786], [6.907, 7.541, 19.46], [5.785, 9.382, 19.505], [2.629, 5.832, 19.753], [7.008, 0.59, 19.472], [2.95, 7.88, 17.739], [4.416, 7.62, 21.787], [9.997, 9.366, 23.6], [1.771, 0.533, 19.473], [7.716, 5.931, 15.971], [5.627, 0.946, 15.503], [5.726, 0.75, 17.757], [7.498, 1.394, 15.6], [1.239, 0.548, 15.937], [9.781, 0.565, 14.492], [6.884, 4.96, 13.58], [5.193, 6.827, 14.829], [9.132, 1.799, 12.11], [6.638, 7.633, 15.915], [4.238, 5.831, 17.863], [4.867, 4.957, 13.637], [8.715, 5.032, 14.274], [10.178, 9.203, 16.074], [3.548, 4.707, 15.333], [4.716, 6.31, 12.105], [0.585, 2.256, 19.631], [7.9, 8.853, 14.825], [3.414, 3.947, 12.497], [5.635, 7.601, 17.707], [1.356, 7.527, 15.674], [4.188, 8.689, 13.883], [4.358, 2.324, 16.232]]}, "structure_after_r2SCAN": {"cell_angstrom": [10.5, 10.5, 29.0], "elements": "Si Si O O O O Si Si O Si Si Si O O Si O O O O O Si Si Si O Si Si O O Si Si O Si O O O O O Si Si O O O O O O O O O O O Si O Si O O O Si O O O Si O O O O O O O O Si Si O O O O O O O O Hf Hf O Hf Hf O O Hf O O Hf Hf O O O Hf O O O O O O O Hf O O Hf Hf Hf Hf O O Hf Hf O O O Hf Hf O O O O O O Hf O O Hf Hf O O O O Hf O O Hf O O O Hf O Hf O O Zr O O O Ca Zr Ca Zr Zr O O O O O O O Ca Ca O", "tags": "01010001011101111101010101100000111011110001101110110101101000011001101012222211222222211221121212121111111222211221222111212212121221111122111111111111111111111111", "positions_angstrom": [[0.085, 1.847, 6.47], [1.508, 8.679, 9.552], [5.733, 1.923, 9.132], [1.426, 4.628, 10.744], [9.48, 2.924, 5.838], [9.494, 8.159, 6.41], [8.336, 3.964, 6.465], [9.49, 9.082, 14.537], [6.788, 7.422, 6.18], [2.533, 3.515, 11.193], [6.812, 1.182, 10.057], [9.157, 1.566, 14.978], [6.843, 3.628, 5.891], [3.972, 0.888, 11.681], [2.445, 0.516, 11.337], [6.912, 6.208, 10.468], [8.576, 8.188, 10.808], [1.609, 10.145, 12.461], [8.656, 5.58, 6.361], [10.31, 8.346, 13.354], [0.212, 9.227, 6.761], [10.343, 4.832, 10.95], [4.4, 2.756, 8.737], [9.9, 5.079, 12.459], [8.275, 7.118, 6.842], [8.32, 6.852, 9.968], [2.342, 10.049, 10.017], [4.267, 8.167, 5.398], [3.259, 9.254, 6.149], [3.869, 7.798, 8.517], [1.657, 8.867, 6.037], [5.261, 3.991, 6.152], [6.486, 1.703, 11.557], [5.246, 2.622, 13.584], [10.335, 5.413, 15.543], [4.216, 2.88, 5.527], [9.177, 2.675, 13.806], [7.501, 9.27, 11.368], [5.642, 7.064, 11.055], [3.597, 3.339, 9.974], [1.594, 2.156, 5.921], [10.28, 0.24, 6.274], [2.362, 7.375, 8.945], [4.782, 7.786, 9.858], [10.144, 1.974, 16.153], [8.092, 7.309, 8.462], [8.36, 1.56, 9.611], [1.707, 1.998, 11.259], [9.628, 5.904, 9.977], [3.715, 9.208, 7.719], [5.263, 1.377, 12.601], [0.845, 8.165, 10.93], [5.203, 6.975, 6.077], [5.429, 0.05, 13.546], [8.313, 3.641, 8.046], [8.296, 10.266, 12.296], [1.191, 8.497, 12.493], [0.012, 2.103, 8.071], [2.284, 7.597, 13.19], [4.516, 6.73, 7.517], [3.172, 1.799, 6.198], [5.078, 5.465, 5.452], [3.427, 1.845, 7.809], [2.196, 1.966, 15.119], [9.775, 3.381, 10.358], [3.462, 0.288, 5.641], [4.916, 3.97, 7.764], [6.249, 8.336, 11.941], [6.799, 10.072, 10.089], [9.313, 2.744, 8.94], [3.31, 2.882, 15.813], [0.502, 9.185, 8.379], [8.734, 0.146, 17.898], [4.67, 3.641, 21.579], [2.193, 1.885, 23.337], [5.002, 5.39, 23.391], [10.252, 1.883, 23.392], [2.193, 5.388, 23.338], [5.394, 9.031, 15.841], [9.468, 5.423, 17.369], [3.559, 8.887, 21.864], [7.442, 8.889, 23.336], [6.147, 7.136, 22.966], [0.896, 3.632, 22.967], [4.67, 0.138, 21.58], [2.142, 7.138, 21.378], [0.895, 7.134, 22.965], [8.398, 7.371, 17.569], [8.434, 3.58, 17.724], [0.898, 0.133, 22.967], [8.81, 8.886, 21.864], [3.364, 0.11, 17.757], [2.978, 3.137, 17.455], [9.922, 0.135, 21.579], [4.7, 1.834, 18.194], [7.392, 7.134, 21.378], [2.544, 9.311, 15.242], [2.193, 8.886, 23.337], [0.794, 8.916, 19.5], [7.444, 5.389, 23.338], [8.559, 5.48, 19.579], [3.34, 8.861, 19.686], [7.072, 3.73, 19.262], [6.075, 1.815, 19.655], [5.656, 3.52, 17.825], [2.023, 7.249, 19.192], [1.959, 3.515, 19.244], [3.558, 5.39, 21.864], [6.145, 0.136, 22.966], [5.001, 8.886, 23.391], [7.44, 1.886, 23.336], [4.624, 8.893, 17.856], [9.84, 8.868, 18.075], [10.253, 5.384, 23.389], [2.142, 3.637, 21.381], [0.436, 6.89, 17.964], [8.809, 1.884, 21.865], [8.809, 5.384, 21.864], [4.999, 1.89, 23.392], [8.567, 8.843, 19.735], [3.32, 1.899, 19.738], [0.36, 4.026, 18.23], [9.92, 3.632, 21.58], [8.551, 1.915, 19.765], [3.559, 1.889, 21.864], [7.392, 0.136, 21.38], [0.744, 0.054, 17.626], [6.144, 3.638, 22.968], [9.78, 2.058, 18.158], [7.39, 3.638, 21.381], [5.988, 5.446, 19.507], [2.142, 0.139, 21.379], [9.92, 7.135, 21.577], [7.132, 7.076, 19.276], [6.023, 8.919, 19.353], [2.863, 5.362, 19.527], [7.252, 0.129, 19.284], [3.144, 7.422, 17.523], [4.671, 7.138, 21.577], [10.252, 8.884, 23.391], [1.998, 0.094, 19.269], [7.861, 5.512, 15.861], [5.893, 0.452, 15.464], [5.957, 0.272, 17.606], [7.681, 1.178, 15.387], [1.405, 0.2, 15.725], [9.938, 0.212, 14.364], [7.026, 4.769, 13.405], [5.29, 6.476, 14.764], [9.631, 1.431, 11.919], [6.81, 7.228, 15.792], [4.446, 5.352, 17.568], [4.968, 4.722, 13.529], [8.831, 4.701, 14.128], [10.339, 8.812, 15.921], [3.763, 4.336, 15.305], [4.776, 6.207, 12.069], [0.815, 1.807, 19.47], [7.988, 8.6, 14.741], [3.272, 3.938, 12.511], [5.826, 7.148, 17.566], [1.514, 7.124, 15.497], [4.347, 8.375, 13.746], [4.578, 1.836, 16.029]]}, "run_times": ["melt and quench of 2 cells with the learned potential PET-MAD, 64 runs (164 atoms): 1,963 to 5,732 s each on 4 vCPUs (AMD EPYC, Intel Xeon).", "r²SCAN relaxation, 127 runs (164 atoms): 104 to 916 s each on 16 vCPUs (AMD EPYC, Intel Xeon).", "HSE06 single point, 4 runs (164 atoms): 477 to 692 s each on 16 vCPUs (AMD EPYC, Intel Xeon)."]}